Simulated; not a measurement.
{"formula": "Ag2CdSiTeSe3", "space_group": "Cm", "property": "point defect", "of": {"defect": "N on Te's site"}, "method": {"name": "HSE06 supercell at one k-point, with the atoms held where r²SCAN+rVV10 left them after a search in PBEsol, and corrected for its size", "program": "VASP 6.6.1, with our DFT code for the band gap and the permittivities, and pydefect 0.10.1 for the correction"}, "notes": ["Charges from +1 to −1 were calculated, in a supercell of 48 atoms whose images lie 11.1 Å apart. There, at one mean-value k-point, away from Γ, VASP relaxed eight defect structures with PBEsol, and then, with r²SCAN+rVV10, the best at each charge that the defect held. A relaxation stops, often at its first step in the second functional, once it is predicted to gain under 4 meV more in the first or 8 meV in the second, and that gain is counted. One that runs out of steps may have up to 50 meV left. The size correction (after Kumagai and Oba) uses a static permittivity of 9.7 to 11.2 by axis.", "Only the nearest neighbours are listed, so longer bonds may be left out.", "A shallow level's depth isn't the hybrid's own, since the model takes its mass and permittivity from the study in r²SCAN.", "The remaining notes are on the crystal's structure and ground state.", "r²SCAN+rVV10 puts Cu's and Ag's filled d levels too high, so such a compound's gap is typically 0.6 to 1.1 eV too narrow, and can close."], "caution": "Some of these results are doubtful; see the notes after them.", "values": {"host_band_gap_eV": 1.21, "stable_charges": [0, -1], "transition_levels": [{"charges": "0/-1", "above_valence_band_eV": 0.1, "below_conduction_band_eV": 1.11, "kind": "shallow acceptor"}]}, "structure": {"cell": {"a": 8.453, "b": 8.272, "c": 7.328, "beta": 124.04}, "sites": [["Ag", "4b", 0, 0.2284, 0], ["Cd", "2a", 0.4725, 0, 0.4823], ["Si", "2a", 0.965, 0, 0.4795], ["Te", "2a", 0.3234, 0, 0.7419], ["Se", "2a", 0.8543, 0, 0.7006], ["Se", "4b", 0.3675, 0.2787, 0.2518]], "relaxed_in": "r²SCAN+rVV10", "starting_structure": "a calculated one from the Open Quantum Materials Database"}, "ground_state": {"method": "r²SCAN+rVV10", "program": "our DFT code", "energy_above_hull_meV_per_atom": 62, "magnetic_order": "none"}, "notes_on_the_results": {"notes": ["VASP then ran HSE06 on two of the defect's structures and on the perfect cell, with the atoms held. Those are the states that were stable in r²SCAN or might become so, and the hybrid hasn't tested any other charge. The valence-band top is the perfect cell's highest level, moved by r²SCAN's step from its k-point to the true top, and the gap of 1.2 eV is HSE06's by our DFT code. These values leave out spin–orbit coupling, which hardly changes the ground state's gap.", "As the Fermi level rises through the gap, the defect's charge goes from 0 to −1. (0/−1) is shallow: no deeper state of its hole was found, and a hydrogen-like model with a calculated band mass of 0.81 free-electron masses binds it by roughly 0.097 eV. No positive state was found to be stable in the gap.", "Counting from the valence-band top, the study from r²SCAN+rVV10's energies, in the same gap, has (0/−1) shallow, about 0.097 eV from the valence-band top by a hydrogen-like model.", "At a charge of −1, it has 1 Si at 1.67 Å, 1 Cd at 2.20 Å and 2 Ag at 2.25 Å, where Te had 1 Si at 2.52 Å, 2 Ag at 2.77 Å and 1 Cd at 2.81 Å, and lies 0.5 Å off the site, and 2 Ag atoms have moved 0.8 Å towards the defect's site.", "In HSE06 some of the charge is in a band at a charge of 0, so that state is left out.", "These further numbers aren't settled. A state at a charge of 0 isn't counted, since some of the charge is in a band. If it is counted, then by HSE06's own states, at 0 and −1, (0/−1) lies 0.06 eV above the valence-band top. The energy of so spread a hole depends on the cell. At its one k-point, the perfect crystal's highest filled level lies 0.16 eV below the valence-band top, and the hole gains up to 0.10 eV by exchange with itself."], "on_the_method": {"known_error": "Only two deep acceptors' levels were checked, which were 0.06 and 0.13 eV deeper than measured."}}, "run_times": {"this_property": ["Our DFT code, r²SCAN single point, 2 runs (8 atoms): 11 s (45 k-points) and 22 s (180 k-points) on 4 vCPUs (AMD EPYC).", "Our DFT code, r²SCAN single point with band energies (8 atoms, 120 k-points, bands at 195 k-points): 22 s on 16 vCPUs (AMD EPYC).", "Our DFT code, r²SCAN single point with band energies, 2 runs (8 atoms, 120 k-points, bands at 15 k-points): 28 to 32 s each on 4 vCPUs (Intel Xeon).", "Our DFT code, HSE06 single point with band energies (8 atoms, 75 k-points, bands at 1 k-point): 80 s on 16 vCPUs (AMD EPYC).", "Our DFT code, r²SCAN single point with band energies (8 atoms, 100 k-points, bands at 4 k-points): 17 s on 4 vCPUs (AMD EPYC).", "Our DFT code, r²SCAN DFPT Γ-point phonons, permittivity and Born charges with their ground state (8 atoms, 180 k-points, further k-points of its own for the field's response): 2.6 min on 16 vCPUs (AMD EPYC).", "pydefect, finite-size charge corrections, 8 runs: 2 to 3 s each on 4 vCPUs, summing to 19 s.", "Its runs, timed or not, include those on the perfect crystal, and the semilocal search for the defect's structures."]}}